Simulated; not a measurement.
{"material": "amorphous SiO₂/largely crystalline HfO₂ with an oxide layer of Sc, at 10.9×10¹⁴ cations/cm²", "family": "thinner and thicker dipole layers between amorphous silica and largely crystalline hafnia", "design": {"dopant": "Sc", "codopant": null, "share": 50, "cations": 12}, "added_cations_1e14_per_cm2": {"Sc": 10.88}, "method": "Learned potentials made this structure. NEP89 quenched the two films, and PET-MAD relaxed them, and then, with every mass set to 25 u, melted the middle of the stack at 5000 K, held it at 3200 K for 4.5 ps, cooled it to 1400 K in 9 ps and then to 100 K, and relaxed it. r²SCAN at 500 eV (PAW, Γ point, dipole correction) then relaxed it for up to 12 steps, towards 0.12 eV/Å. Atoms tagged 0 stayed where the potentials put them, and those tagged 2 moved as one body. The undoped stacks' and crystalline oxides' values were calculated beforehand in the DFT code, with the same PAW files. A threshold shift is the vacuum step of a blank, which is the same stack with a layer of HfO₂, less this stack's. The blank's layer has as many cations as this one. What HSE06 adds to the blank is taken from a blank with eight. No cell was tested for whether bonds still join the silica to the hafnia.", "check_against_measurements": "At this dose the method failed its check. With La, Al and Y, mean shifts from the blank were 0.37 V off, where predicting no shift gives 0.29, though the three came out in the measured order. From the stack with no layer, which wasn't the check's zero, they were 0.20 V off. The measured values were interpolated or scaled from other doses, and the other elements and quantities are unchecked at this one. Measured with Sc alone, in other stacks: −0.05 V for a whole film of its oxide, with fixed charge taken out (Adachi et al., ECS Transactions 11(4), 157, 2007).", "limits": "There is no silicon channel, gate metal or fixed charge, and the layer was put at the interface by hand. The potentials have no explicit long-range electrostatics. PET-MAD's energies favour large dipoles more than r²SCAN's do, so it probably exaggerates differences between layers. The slab's free faces can set its gap. The melt's height is fixed by an assumed volume for each oxide, which the added thickness mostly repeats.", "note": "This is one small glass. Its step scatters from glass to glass by 0.6 to 1.2 V, depending on the layer, so only the mean of many is a prediction. A state's shares are as the DFT code divides it among the atoms, and another division would give other shares.", "zero_of_the_shifts": "The blank only adds HfO₂ to HfO₂, which should shift nothing, yet its vacuum step lies 0.41 ± 0.05 V from that of the stack with no layer, for an unknown cause. So the zero of these shifts is unsure by about that much, and those from the blank were mostly more negative than the measured ones. This layer's mean shift is negative from the blank and positive from the stack with no layer, so the calculation doesn't show which way it moves a threshold.", "threshold_shift_of_all_cells_V": {"mean": -0.152, "standard_error": 0.078, "cells": 127, "mean_from_the_stack_with_no_layer": 0.263}, "r2SCAN": {"vacuum_step_hafnia_less_silica_eV": -2.504, "slab_gap_eV": 4.059, "highest_filled_state_shares": {"O": 0.95, "Si": 0.02, "Hf": 0.0, "Sc": 0.03}, "lowest_empty_state_shares": {"O": 0.4, "Si": 0.0, "Hf": 0.6, "Sc": 0.0}, "threshold_shift_V": 0.728, "largest_force_left_eV_per_angstrom": 0.104, "dopants": {"Sc": {"effective_coordination_number": 4.69, "oxygen_bond_angstrom": 2.054, "share_of_its_oxygens_on_Si": 0.5, "share_of_its_oxygens_on_Hf": 0.52}}, "Si_O_Si_bridges": 39, "oxygens_on_one_Si": 18, "O_O_bonds": 0}, "structure_from_the_learned_potentials": {"cell_angstrom": [10.5, 10.5, 30.0], "elements": "O Si O Si O O O O O O Si O Si O O O O Si O Si O O O Si O O Si O O O O Si Si Si O O Si O Si O O O O O O O Si Si Si O Si O Si Si O Si O O O O Si O Si Si O O O O O O Si O O Hf O O O O O O O Hf O O Hf O O Hf Hf Hf Hf O O O O O Hf O O O O O Hf O Hf Hf Hf O Hf O Hf Hf O O O Hf O Hf Hf O O O O Hf O O O O O O Hf O O Hf O O Hf O O Hf Hf O O O Sc Sc O O O O O Sc Sc O O Sc Sc Sc O O Sc O O O Sc O O O Sc Sc O O Sc O", "tags": "100011000101101101011011100110011111000111001110001001111000010000000100112112122211122211122211212112212121122112112112212212222112221121122211111111111111111111111111111111", "positions_angstrom": [[4.048, 9.704, 12.214], [8.499, 0.38, 6.527], [6.005, 5.307, 8.12], [9.253, 5.872, 7.062], [5.884, 1.409, 12.197], [7.086, 3.697, 9.764], [2.183, 1.842, 8.308], [8.112, 10.235, 7.971], [0.698, 2.908, 6.388], [6.484, 9.05, 9.611], [9.8, 2.844, 7.235], [8.973, 5.158, 10.595], [1.04, 2.039, 9.472], [5.594, 0.103, 7.501], [8.106, 5.775, 17.21], [8.266, 2.452, 11.525], [1.512, 9.627, 7.977], [7.328, 8.758, 10.988], [10.091, 1.973, 8.571], [9.359, 6.618, 9.957], [4.436, 4.17, 9.921], [7.318, 10.379, 5.515], [6.67, 1.118, 9.728], [2.921, 6.626, 13.632], [7.842, 10.228, 11.572], [7.854, 5.862, 6.23], [1.434, 7.113, 6.213], [6.314, 7.865, 18.948], [2.621, 8.228, 9.972], [1.994, 0.681, 5.948], [9.397, 4.352, 7.601], [0.303, 5.961, 14.951], [0.69, 1.75, 14.956], [3.306, 2.782, 13.931], [2.457, 6.529, 12.003], [6.443, 8.012, 12.075], [5.011, 2.874, 6.312], [5.503, 6.865, 6.012], [4.252, 7.87, 6.02], [8.616, 7.838, 10.679], [1.118, 8.752, 12.133], [1.23, 0.92, 10.623], [9.069, 6.907, 8.326], [4.816, 9.271, 5.304], [0.448, 6.778, 10.334], [3.083, 8.03, 14.493], [4.852, 0.395, 12.949], [2.5, 8.381, 8.368], [2.096, 2.129, 6.704], [8.59, 2.023, 6.505], [1.575, 7.641, 11.098], [5.71, 4.23, 5.731], [5.738, 3.947, 8.996], [7.887, 4.036, 11.104], [6.937, 4.603, 12.257], [7.233, 1.208, 11.249], [1.354, 3.478, 10.184], [1.685, 7.072, 7.833], [0.053, 6.23, 6.094], [9.991, 10.393, 6.221], [1.025, 9.971, 6.447], [4.487, 6.37, 16.814], [6.66, 10.376, 8.683], [6.28, 5.552, 6.519], [3.852, 8.416, 7.487], [5.303, 1.534, 5.43], [3.381, 3.003, 6.278], [5.571, 2.79, 7.857], [1.128, 8.597, 5.618], [1.885, 2.812, 14.699], [5.718, 0.02, 5.878], [2.946, 6.941, 5.527], [1.141, 5.427, 21.038], [8.031, 9.212, 19.168], [6.404, 9.255, 22.876], [6.346, 5.101, 19.148], [3.027, 0.064, 19.036], [6.402, 4.008, 22.877], [7.082, 1.004, 16.385], [8.154, 3.682, 24.688], [8.154, 8.933, 24.689], [4.652, 5.122, 23.171], [6.391, 0.02, 19.09], [9.689, 5.203, 14.109], [9.065, 1.269, 16.782], [9.903, 9.256, 22.873], [1.16, 1.24, 24.636], [8.152, 10.371, 23.163], [9.975, 6.951, 20.633], [2.984, 1.361, 20.529], [8.325, 4.356, 19.041], [9.906, 1.282, 22.682], [4.654, 1.24, 24.635], [2.9, 4.009, 22.878], [2.904, 5.472, 19.02], [8.119, 7.899, 20.723], [4.654, 10.37, 23.164], [4.645, 0.074, 21.034], [1.151, 3.68, 24.696], [8.004, 8.508, 17.24], [9.948, 8.336, 18.984], [6.403, 6.532, 22.686], [2.902, 7.786, 24.267], [8.215, 5.38, 20.974], [2.902, 2.533, 24.263], [4.416, 4.108, 19.298], [9.903, 2.536, 24.264], [9.332, 0.462, 18.677], [3.37, 7.93, 16.669], [1.148, 8.933, 24.69], [1.153, 5.12, 23.17], [9.69, 1.461, 20.448], [6.414, 7.78, 15.151], [2.905, 1.286, 22.675], [4.803, 9.154, 17.115], [2.945, 6.804, 20.563], [4.649, 3.68, 24.691], [6.383, 6.601, 20.583], [4.696, 9.296, 19.245], [9.906, 4.005, 22.877], [8.146, 1.243, 24.633], [8.167, 0.132, 21.024], [1.159, 6.492, 24.639], [1.152, 10.372, 23.162], [7.813, 2.652, 20.193], [2.908, 6.536, 22.683], [2.901, 9.26, 22.881], [9.902, 6.532, 22.686], [8.155, 6.492, 24.641], [9.749, 2.508, 15.171], [6.374, 1.359, 20.603], [6.401, 1.282, 22.677], [4.654, 8.93, 24.689], [6.404, 7.784, 24.268], [1.033, 0.527, 20.781], [9.964, 5.744, 19.001], [9.903, 7.788, 24.265], [4.618, 5.377, 21.053], [4.66, 7.903, 20.789], [6.401, 2.535, 24.261], [8.155, 5.122, 23.168], [4.653, 6.489, 24.645], [1.385, 8.725, 16.976], [4.78, 2.587, 20.613], [9.679, 7.077, 17.278], [2.829, 4.459, 10.917], [5.026, 3.033, 17.825], [3.465, 3.832, 12.719], [4.479, 6.192, 13.563], [1.272, 8.011, 20.686], [0.854, 0.522, 13.874], [8.768, 4.366, 15.657], [1.158, 4.457, 19.277], [4.621, 3.012, 14.822], [5.647, 10.19, 14.177], [7.091, 9.624, 15.64], [1.978, 0.017, 12.155], [6.065, 2.734, 16.287], [10.357, 7.523, 15.21], [10.144, 3.155, 19.512], [6.399, 6.932, 16.995], [9.061, 10.142, 15.486], [3.048, 8.028, 18.789], [1.836, 5.764, 14.436], [1.376, 9.274, 18.987], [3.475, 1.273, 13.309], [6.841, 4.257, 15.182], [0.681, 0.903, 16.369], [5.271, 8.181, 13.554], [5.616, 4.517, 13.622], [0.166, 5.367, 16.483], [2.521, 2.996, 19.532], [0.416, 9.472, 15.299], [8.277, 3.119, 17.363]]}, "structure_after_r2SCAN": {"cell_angstrom": [10.5, 10.5, 30.0], "elements": "O Si O Si O O O O O O Si O Si O O O O Si O Si O O O Si O O Si O O O O Si Si Si O O Si O Si O O O O O O O Si Si Si O Si O Si Si O Si O O O O Si O Si Si O O O O O O Si O O Hf O O O O O O O Hf O O Hf O O Hf Hf Hf Hf O O O O O Hf O O O O O Hf O Hf Hf Hf O Hf O Hf Hf O O O Hf O Hf Hf O O O O Hf O O O O O O Hf O O Hf O O Hf O O Hf Hf O O O Sc Sc O O O O O Sc Sc O O Sc Sc Sc O O Sc O O O Sc O O O Sc Sc O O Sc O", "tags": "100011000101101101011011100110011111000111001110001001111000010000000100112112122211122211122211212112212121122112112112212212222112221121122211111111111111111111111111111111", "positions_angstrom": [[4.058, 9.748, 12.054], [8.499, 0.38, 6.527], [6.005, 5.307, 8.12], [9.253, 5.872, 7.062], [5.882, 1.48, 12.132], [7.092, 3.694, 9.749], [2.183, 1.842, 8.308], [8.112, 10.235, 7.971], [0.698, 2.908, 6.388], [6.484, 9.065, 9.624], [9.8, 2.844, 7.235], [8.957, 5.2, 10.583], [1.027, 2.048, 9.446], [5.594, 0.103, 7.501], [7.964, 5.815, 16.976], [8.287, 2.493, 11.516], [1.512, 9.627, 7.977], [7.361, 8.8, 10.982], [10.091, 1.973, 8.571], [9.35, 6.648, 9.944], [4.435, 4.171, 9.922], [7.318, 10.379, 5.515], [6.693, 1.131, 9.706], [2.862, 6.623, 13.544], [7.857, 10.275, 11.57], [7.854, 5.862, 6.23], [1.434, 7.113, 6.213], [6.106, 7.964, 18.729], [2.602, 8.261, 9.975], [1.994, 0.681, 5.948], [9.397, 4.352, 7.601], [0.218, 5.956, 14.785], [0.668, 1.748, 14.861], [3.257, 2.784, 13.836], [2.418, 6.519, 11.93], [6.492, 8.045, 12.071], [5.011, 2.874, 6.312], [5.503, 6.865, 6.012], [4.252, 7.87, 6.02], [8.662, 7.904, 10.662], [1.094, 8.742, 12.134], [1.198, 0.921, 10.583], [9.069, 6.907, 8.326], [4.816, 9.271, 5.304], [0.443, 6.78, 10.297], [2.964, 8.07, 14.336], [4.828, 0.448, 12.815], [2.5, 8.381, 8.368], [2.096, 2.129, 6.704], [8.59, 2.023, 6.505], [1.538, 7.654, 11.067], [5.71, 4.23, 5.731], [5.738, 3.947, 8.996], [7.888, 4.067, 11.082], [6.908, 4.644, 12.198], [7.255, 1.253, 11.218], [1.328, 3.491, 10.146], [1.685, 7.072, 7.833], [0.053, 6.23, 6.094], [9.991, 10.393, 6.221], [1.025, 9.971, 6.447], [4.329, 6.392, 16.65], [6.66, 10.376, 8.683], [6.28, 5.552, 6.519], [3.852, 8.416, 7.487], [5.303, 1.534, 5.43], [3.381, 3.003, 6.278], [5.571, 2.79, 7.857], [1.128, 8.597, 5.618], [1.877, 2.806, 14.67], [5.718, 0.02, 5.878], [2.946, 6.941, 5.527], [0.917, 5.511, 20.783], [7.816, 9.295, 18.955], [6.161, 9.371, 22.632], [6.14, 5.216, 18.894], [2.787, 0.145, 18.804], [6.158, 4.124, 22.633], [7.026, 0.982, 16.203], [7.911, 3.798, 24.444], [7.911, 9.05, 24.444], [4.409, 5.239, 22.926], [6.172, 0.107, 18.859], [9.675, 5.137, 13.914], [8.983, 1.281, 16.579], [9.66, 9.372, 22.628], [0.917, 1.356, 24.391], [7.909, 10.487, 22.918], [9.763, 7.035, 20.397], [2.744, 1.46, 20.273], [8.117, 4.438, 18.8], [9.663, 1.398, 22.437], [4.411, 1.356, 24.391], [2.657, 4.126, 22.634], [2.686, 5.56, 18.766], [7.898, 7.988, 20.506], [4.411, 10.486, 22.919], [4.409, 0.18, 20.79], [0.908, 3.796, 24.451], [7.834, 8.558, 17.04], [9.731, 8.417, 18.776], [6.16, 6.649, 22.442], [2.659, 7.902, 24.023], [7.988, 5.465, 20.736], [2.659, 2.649, 24.018], [4.205, 4.182, 19.053], [9.66, 2.652, 24.019], [9.175, 0.516, 18.483], [3.176, 7.92, 16.506], [0.905, 9.049, 24.445], [0.91, 5.237, 22.926], [9.463, 1.561, 20.227], [6.287, 7.81, 15.004], [2.662, 1.402, 22.431], [4.542, 9.202, 16.915], [2.719, 6.882, 20.322], [4.406, 3.796, 24.447], [6.159, 6.696, 20.342], [4.473, 9.384, 19.015], [9.663, 4.121, 22.632], [7.903, 1.359, 24.388], [7.923, 0.237, 20.79], [0.916, 6.609, 24.395], [0.909, 10.488, 22.918], [7.587, 2.734, 19.935], [2.664, 6.652, 22.439], [2.658, 9.377, 22.636], [9.659, 6.648, 22.441], [7.912, 6.608, 24.397], [9.726, 2.517, 15.031], [6.133, 1.462, 20.346], [6.158, 1.399, 22.432], [4.411, 9.046, 24.444], [6.161, 7.9, 24.023], [0.808, 0.63, 20.58], [9.744, 5.83, 18.777], [9.66, 7.904, 24.02], [4.388, 5.461, 20.802], [4.438, 7.992, 20.565], [6.158, 2.651, 24.016], [7.912, 5.238, 22.924], [4.41, 6.606, 24.401], [1.144, 8.666, 16.774], [4.537, 2.695, 20.406], [9.522, 7.162, 17.054], [2.79, 4.496, 10.838], [4.951, 3.023, 17.696], [3.382, 3.878, 12.665], [4.423, 6.224, 13.478], [1.054, 8.102, 20.461], [0.848, 0.559, 13.746], [8.678, 4.376, 15.455], [0.943, 4.552, 18.969], [4.586, 2.983, 14.701], [5.562, 10.225, 14.055], [7.06, 9.629, 15.396], [1.984, 0.013, 12.056], [6.02, 2.725, 16.163], [10.202, 7.504, 14.963], [9.942, 3.252, 19.318], [6.243, 6.959, 16.811], [9.013, 10.148, 15.269], [2.828, 8.104, 18.593], [1.786, 5.779, 14.377], [1.146, 9.347, 18.745], [3.43, 1.304, 13.151], [6.754, 4.255, 15.037], [0.608, 0.868, 16.244], [5.168, 8.223, 13.404], [5.534, 4.518, 13.496], [0.042, 5.405, 16.33], [2.314, 3.08, 19.239], [0.331, 9.441, 15.022], [8.152, 3.136, 17.152]]}, "run_times": ["melt and quench of 2 cells with the learned potential PET-MAD, 64 runs (174 atoms): 2,165 to 7,647 s each on 4 vCPUs (AMD EPYC, Intel Xeon).", "r²SCAN relaxation, 128 runs (174 atoms): 92 to 1,336 s each on 16 vCPUs (AMD EPYC, Intel Xeon).", "HSE06 single point, 4 runs (174 atoms): 486 to 856 s each on 16 vCPUs (AMD EPYC, Intel Xeon)."]}